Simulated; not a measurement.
{"formula": "Y8Pt3PTe4", "space_group": "R-3m", "property": "plasma frequency and Fermi velocity", "method": {"name": "r²SCAN+rVV10", "program": "The DFT code and BoltzTraP2 26.3.1", "known_error": "In our tests on 28 metals, its plasma frequencies missed the measured ones by 13% in the median and were mostly too high, most of all in the magnets Fe and FeSn, at 1.7 and 2.6 times the measured."}, "notes": ["BoltzTraP2 interpolated the bands from 65 irreducible k-points. The sums over the Fermi surface are at 300 K, without spin–orbit coupling. The plasma frequency is Drude's, unscreened. All electrons are taken to have one mean free path λ, which isn't calculated. Correlations that make electrons heavier are left out."], "structure": {"cell": {"a": 8.296, "c": 21.421}, "sites": [["Y", "6c", 0, 0, 0.2368], ["Y", "18h", 0.1672, 0.8328, 0.5712], ["Pt", "9d", 0.5, 0, 0.5], ["P", "3b", 0, 0, 0.5], ["Te", "3a", 0, 0, 0], ["Te", "9e", 0.5, 0, 0]], "relaxed_in": "r²SCAN+rVV10", "starting_structure": "a calculated one from the Alexandria database"}, "values": {"plasma_frequency_eV": 2.06, "rms_fermi_velocity_1e5_m_per_s": 2.38, "resistivity_times_mean_free_path_1e-16_ohm_m2": 31.3, "lowest_plasma_frequency_eV": 1.72, "highest_plasma_frequency_eV": 2.6, "resistivity_times_mean_free_path_along_best_axis_1e-16_ohm_m2": 22.9, "resistivity_times_mean_free_path_along_worst_axis_1e-16_ohm_m2": 38.2}, "ground_state": {"method": "r²SCAN+rVV10", "program": "dft", "energy_above_hull_meV_per_atom": 84, "magnetic_order": "none"}, "notes_on_the_results": {"notes": ["The plasma frequency is 1.72 eV in the ab plane and 2.60 along c, with a root mean square of 2.06. On their own k-mesh, these sums have 0.76 states per eV and atom at the Fermi level.", "The resistivity times λ is 38.2 × 10⁻¹⁶ Ω m² in the ab plane and 22.9 along c, with a harmonic mean of 31.3."]}, "run_times": {"this_property": ["r²SCAN+rVV10 single point with band energies, 3 runs (16 atoms, 5×5×5 k-mesh): from 21 s (bands at 320 k-points) to 30 s (bands at 65 k-points) on 16 vCPUs, summing to 76 s.", "BoltzTraP2, band interpolation and Boltzmann transport, 2 runs (16 atoms): 2 s (7 bands, 32 irreducible k-points) and 3 s (8 bands, 65 irreducible k-points) on 4 vCPUs (AMD EPYC).", "Together these used 21 vCPU-minutes."]}}